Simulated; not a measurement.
{"title": "The residual resistivity of CuAl2 (θ phase) with H between the sites, 6.2 for each 100 of all its sites", "composition, at.%": {"Cu": 31.4, "Al": 62.8, "H": 5.8}, "the perfect crystal": "CuAl2 (θ phase), I4/mcm (140)", "series": ["The residual resistivity of CuAl2 (θ phase) with H between the sites", "The residual resistivity of CuAl2 (θ phase) with defects, about 6 for each 100 of all the crystal's sites", "The residual resistivity of conductors with H between the sites, about 6 for each 100 of all the crystal's sites"], "method": "The Kubo–Greenwood formula, summed by our own script on the levels and velocities of plane-wave PAW DFT in VASP 6.6.1, in r²SCAN, PBEsol and LDA, all on structures that PBEsol relaxed at 400 eV on 2×2×2 k-points. Each method has one self-consistent run on each cell, on 8 other inequivalent k-points, at 400 eV, with a Gaussian smearing of 0.1 eV and the PBE PAW datasets H, Al and Cu. The runs have no spin, and no moments were tried. A periodic cell conducts perfectly by itself, so each one's conductivity, as a mean over directions, was summed with an added scattering rate η of 0.1 to 0.5 eV (a Lorentzian's half width), and fitted to 1/(ρ + aη) + cη. The result is the cells' mean ρ, and the extrapolation is our own. The atoms are at rest, so it leaves out phonons, as well as grain boundaries, surfaces, spin–orbit coupling and localisation beyond the cell.", "structures found by": "Three supercells of different shapes each had 70 Cu and 140 Al sites. In each, 13 H atoms were put at random, but at least 2.1 Å apart, on images of one place. That place is the lowest that the learned potential PET-MAD found for a lone one, by relaxing it from 8 holes and points between neighbours. Each cell was shaken and relaxed on PET-MAD, and PBEsol then relaxed its atoms and its cell. The disorder is frozen in, and wasn't annealed. We didn't calculate whether the crystal would hold so much, or would hold it in this form, so a real film may instead have other defects, clusters or a second phase.", "our tests": "We compared about 680 of our results with about 3 defects for each 100 sites, in PBEsol, with the dilute limit by another method and program, which they needn't match exactly. In hosts with ample carriers, about 530 defects with no spin gave a median of 0.99 times that limit, with four fifths between 0.78 and 1.22 times, and all between 0.3 and 2.5. Another 70 weak scatterers, whose limit is under 5 µΩ·cm, gave 0.8 to 2.3 times, and 34 that were run with spin 0.2 to 1.9. In semimetals and other hosts with few carriers, 46 gave 0.1 to 3.3 times. That leaves out the cases that we call unresolved and ten whose guests lay in another place, and no larger amount was compared. The functionals share these errors, so their spread is no bound on them.", "lab check": "This method narrowly passed its lab check on crystals. r²SCAN (or PBEsol, for three with moments) was off by a factor of 1.32 on average, where our limit for passing is 1.35, against the measured residual resistivities of 21 crystals with 2 to 26% of vacancies or solutes. It gave 0.6 to 1.3 times the measured value, but 3.5 times for one nitride whose perfect crystal is unstable. It put in the right order all ten pairs that differ only in amount, and whose measured values differ by over 20%. None had interstitials or exchanged atoms, and none was of NiAl, TiN, Ru, Mo, Rh or Ir.", "results": {"r²SCAN": {"the residual resistivity, in µΩ·cm": 13.0, "the same from each cell alone, µΩ·cm": [14.4, 9.8, 14.7], "the same from η of 0.2 to 0.6 eV, µΩ·cm": 14.3, "the same for the perfect crystal, which should give zero, µΩ·cm": 0.8, "states at the Fermi level, per eV and atom": 0.28, "the perfect crystal's states there": 0.29}, "PBEsol": {"the residual resistivity, in µΩ·cm": 11.2, "the same from each cell alone, µΩ·cm": [12.7, 8.7, 12.2], "the same from η of 0.2 to 0.6 eV, µΩ·cm": 12.4, "the same for the perfect crystal, which should give zero, µΩ·cm": 0.7, "states at the Fermi level, per eV and atom": 0.3, "the perfect crystal's states there": 0.31}, "LDA": {"the residual resistivity, in µΩ·cm": 10.8, "the same from each cell alone, µΩ·cm": [12.3, 8.5, 11.6], "the same from η of 0.2 to 0.6 eV, µΩ·cm": 12.0, "the same for the perfect crystal, which should give zero, µΩ·cm": 0.7, "states at the Fermi level, per eV and atom": 0.3, "the perfect crystal's states there": 0.31}}, "the methods' range, as % of their mean": 19, "the resistivity over the number of defects for each 100 of all the sites, µΩ·cm": {"r²SCAN": 2.1, "PBEsol": 1.8, "LDA": 1.7}, "each element's rough share of the states at the Fermi level within the atoms' spheres, in r²SCAN, %": {"Cu": 55, "Al": 45, "H": 1}, "the relaxed cells, in PBEsol": {"density, g/cm³": 4.41, "the perfect crystal's density, g/cm³": 4.49, "swelling over the perfect crystal with as many sites, % by volume (unsure by 0.5 points or more)": 2.0, "a guest's mean number of host atoms within 1.25 times its distance from the second nearest": {"Al": 2.0}, "the largest principal strain of any cell against the perfect crystal, at equal volumes, % (unsure by up to 2 points)": 1.8, "rms move of the atoms from their sites, Å": 0.12, "shortest and typical distance from an atom of the first element to the nearest of the second, Å": {"H–H": [2.18, 4.18], "H–Cu": [3.05, 3.18], "H–Al": [1.66, 1.67], "Cu–Cu": [2.43, 2.45], "Cu–Al": [2.46, 2.5], "Al–Al": [2.66, 2.72]}}, "the first cell": {"vectors, Å": [[-12.013, -6.009, 4.9], [-6.014, 12.03, -4.903], [-3.007, -9.034, -12.285]], "atoms, Å": [["H", -14.97, 0.05, -0.04], ["H", -15.01, 0.0, -9.78], ["H", -12.03, 3.0, -0.33], ["H", -6.01, 3.0, -9.81], ["H", -6.0, -3.01, -0.44], ["H", -6.01, -3.01, -9.57], ["H", -5.99, -2.98, -4.61], ["H", -12.0, 3.03, -4.57], ["H", -3.06, -0.04, -4.76], ["H", -6.01, 3.01, -2.54], ["H", -3.08, 0.03, -2.58], ["H", -8.98, 5.93, -2.47], ["H", -12.03, -9.04, -9.83], ["Al", -17.07, -2.05, -9.82], ["Al", -15.98, -6.98, -7.44], ["Al", -15.98, -5.06, -9.8], ["Al", -17.07, -3.97, -7.42], ["Al", -14.06, 0.95, -12.29], ["Al", -12.96, -3.99, -9.75], ["Al", -12.97, -2.05, -12.29], ["Al", -13.85, -1.18, -9.83], ["Al", -5.04, -8.07, -9.8], ["Al", -9.98, -0.98, -12.24], ["Al", -9.97, 0.96, -14.72], ["Al", -11.06, 2.03, -12.28], ["Al", -14.06, -5.06, -7.36], ["Al", -12.99, -9.98, -4.93], ["Al", -12.98, -8.07, -7.33], ["Al", -14.05, -6.96, -4.92], ["Al", -11.04, -2.06, -9.8], ["Al", -9.97, -6.98, -7.31], ["Al", -9.99, -5.05, -9.8], ["Al", -11.05, -3.97, -7.35], ["Al", -8.07, 0.95, -12.33], ["Al", -7.17, -4.18, -9.84], ["Al", -6.98, -2.06, -12.31], ["Al", -8.07, -0.98, -9.82], ["Al", -8.06, -5.06, -7.37], ["Al", -12.98, 2.04, -9.82], ["Al", -6.96, -8.07, -7.36], ["Al", -8.06, -6.99, -4.92], ["Al", -4.85, -1.85, -9.89], ["Al", -3.96, -6.99, -7.37], ["Al", -3.96, -5.07, -9.81], ["Al", -5.04, -3.98, -7.36], ["Al", -11.06, -8.05, -4.91], ["Al", -15.99, -0.96, -7.4], ["Al", -16.2, 1.17, -9.82], ["Al", -17.07, 2.05, -7.35], ["Al", -14.07, 0.96, -7.39], ["Al", -12.96, -3.96, -4.93], ["Al", -12.97, -2.05, -7.34], ["Al", -14.04, -0.96, -4.94], ["Al", -11.07, 3.96, -9.84], ["Al", -9.97, -0.96, -7.36], ["Al", -9.99, 0.95, -9.83], ["Al", -11.06, 2.05, -7.42], ["Al", -2.05, -5.06, -7.39], ["Al", -7.19, 1.83, -9.86], ["Al", -18.99, -2.05, -7.42], ["Al", -8.07, 5.06, -9.84], ["Al", -11.05, -2.04, -4.92], ["Al", -9.96, -6.97, -2.47], ["Al", -9.98, -5.06, -4.91], ["Al", -11.05, -3.97, -2.46], ["Al", -8.05, 0.96, -7.36], ["Al", -7.15, -4.15, -4.95], ["Al", -6.98, -2.03, -7.36], ["Al", -8.07, -0.95, -4.91], ["Al", -16.86, -1.82, -4.94], ["Al", -3.95, -0.95, -7.45], ["Al", -15.97, -5.03, -4.95], ["Al", -5.06, 2.06, -7.41], ["Al", -4.84, -1.83, -5.01], ["Al", -9.96, 5.07, -7.46], ["Al", -3.95, -5.06, -4.94], ["Al", -5.03, -4.01, -2.48], ["Al", -14.04, -5.03, -2.51], ["Al", -18.97, 2.04, -4.94], ["Al", -12.97, -8.06, -2.53], ["Al", -13.83, -7.17, -0.05], ["Al", -17.05, 3.97, -4.92], ["Al", -15.97, -0.94, -2.48], ["Al", -15.99, 0.99, -4.93], ["Al", -17.07, 2.07, -2.52], ["Al", -8.04, -5.04, -2.47], ["Al", -13.15, 1.88, -4.98], ["Al", -12.98, 3.98, -7.4], ["Al", -14.08, 5.06, -4.92], ["Al", -14.04, 0.99, -2.51], ["Al", -12.96, -3.98, -0.06], ["Al", -12.97, -2.04, -2.52], ["Al", -13.84, -1.19, -0.01], ["Al", -10.85, 4.17, -5.03], ["Al", -9.97, -0.96, -2.47], ["Al", -9.96, 0.95, -4.93], ["Al", -11.04, 2.0, -2.47], ["Al", -8.04, 7.0, -7.39], ["Al", -6.99, 2.07, -4.97], ["Al", -6.98, 3.99, -7.37], ["Al", -8.03, 5.06, -5.0], ["Al", -11.04, -2.06, -0.05], ["Al", -15.99, 5.05, -2.45], ["Al", -9.98, -5.06, -0.01], ["Al", -11.04, -3.98, 2.46], ["Al", -8.05, 0.97, -2.46], ["Al", -7.15, -4.14, 0.05], ["Al", -7.02, -2.03, -2.46], ["Al", -8.07, -0.96, -0.02], ["Al", -5.05, 4.01, -4.96], ["Al", -4.22, -1.22, -2.43], ["Al", -4.19, 1.21, -4.98], ["Al", -4.84, 1.83, -2.4], ["Al", -1.83, 1.15, -2.43], ["Al", -6.99, 8.07, -4.94], ["Al", -0.96, -2.04, -2.43], ["Al", -2.03, -0.96, 0.05], ["Al", -14.07, 6.97, -2.4], ["Al", -13.19, 1.84, 0.04], ["Al", -13.02, 3.98, -2.46], ["Al", -17.07, -3.98, -12.27], ["Al", -4.88, -1.88, 0.12], ["Al", -10.24, 4.79, -2.45], ["Al", -9.96, 6.98, -4.95], ["Al", -11.07, 8.05, -2.42], ["Al", -13.89, -4.89, -12.18], ["Al", -13.2, -10.22, -9.83], ["Al", -9.96, 0.95, -0.04], ["Al", -14.06, -6.99, -9.78], ["Al", -7.86, 7.18, -2.44], ["Al", -6.99, 2.03, 0.01], ["Al", -7.2, 4.18, -2.46], ["Al", -11.05, -3.99, -12.2], ["Al", -17.08, 3.99, 0.01], ["Al", -3.98, 5.04, -2.41], ["Al", -16.21, 1.18, -0.01], ["Al", -8.05, -0.97, -14.69], ["Al", -10.86, -7.86, -9.78], ["Al", -15.99, -0.98, -12.3], ["Al", -9.97, -11.09, -9.79], ["Al", -11.06, -9.99, -7.38], ["Al", -8.07, -5.08, -12.28], ["Al", -6.95, -9.99, -9.75], ["Al", -3.97, 0.97, 0.1], ["Al", -8.05, -7.0, -9.8], ["Al", -17.08, -8.09, -9.75], ["Al", -3.97, -6.99, -12.22], ["Al", -12.99, -2.04, 2.51], ["Al", -5.05, -3.99, -12.29], ["Al", -14.06, -11.08, -7.32], ["Al", -18.98, -3.96, -9.83], ["Al", -18.99, -2.06, -12.26], ["Al", -20.08, -0.96, -9.82], ["Cu", -18.04, -6.01, -8.61], ["Cu", -6.02, -0.01, -11.08], ["Cu", -15.04, -3.01, -11.03], ["Cu", -15.02, -3.01, -8.59], ["Cu", -12.02, -0.02, -13.49], ["Cu", -12.02, 0.0, -11.05], ["Cu", -15.03, -9.04, -6.15], ["Cu", -15.02, -9.04, -3.72], ["Cu", -12.02, -6.03, -8.55], ["Cu", -12.01, -6.01, -6.13], ["Cu", -9.01, -3.0, -11.03], ["Cu", -9.01, -3.0, -8.58], ["Cu", -9.0, -9.03, -6.14], ["Cu", -15.02, 3.01, -8.6], ["Cu", -6.0, -6.03, -8.58], ["Cu", -6.0, -6.02, -6.15], ["Cu", -18.04, 0.0, -8.6], ["Cu", -18.05, 0.0, -6.17], ["Cu", -15.02, -3.02, -6.16], ["Cu", -15.01, -3.01, -3.72], ["Cu", -12.01, 0.0, -8.6], ["Cu", -12.0, 0.0, -6.16], ["Cu", -9.02, 3.01, -11.08], ["Cu", -9.01, 3.01, -8.63], ["Cu", -12.0, -6.01, -3.7], ["Cu", -12.01, -6.01, -1.26], ["Cu", -9.02, -3.0, -6.14], ["Cu", -9.02, -3.01, -3.69], ["Cu", -6.02, 0.0, -8.63], ["Cu", -6.02, 0.0, -6.18], ["Cu", -6.01, -6.02, -3.72], ["Cu", -12.03, 6.01, -6.17], ["Cu", -2.99, -3.01, -6.18], ["Cu", -2.99, -3.01, -3.71], ["Cu", -6.02, 6.02, -8.62], ["Cu", -6.0, 6.03, -6.17], ["Cu", -15.03, 3.03, -6.16], ["Cu", -15.03, 3.03, -3.7], ["Cu", -15.0, -2.99, -1.28], ["Cu", -3.01, 3.02, -3.68], ["Cu", -12.0, 0.0, -3.71], ["Cu", -12.02, 0.0, -1.25], ["Cu", -9.03, 2.99, -6.19], ["Cu", -9.01, 2.99, -3.72], ["Cu", -12.0, -6.01, 1.22], ["Cu", -12.01, -6.02, 3.7], ["Cu", -9.02, -3.01, -1.24], ["Cu", -9.01, -3.0, 1.23], ["Cu", -6.04, 0.02, -3.7], ["Cu", -6.02, 0.0, -1.2], ["Cu", -9.01, 9.02, -6.12], ["Cu", -9.02, 9.0, -3.66], ["Cu", -15.03, 3.02, -1.23], ["Cu", -18.03, -6.01, -11.05], ["Cu", -12.02, 6.02, -3.69], ["Cu", -12.03, 6.01, -1.21], ["Cu", -12.0, 0.02, 1.24], ["Cu", -15.01, -9.04, -8.58], ["Cu", -9.01, 3.0, -1.21], ["Cu", -12.03, -6.04, -11.01], ["Cu", -6.01, 6.01, -3.69], ["Cu", -9.03, -3.03, -13.49], ["Cu", -12.03, -12.04, -8.59], ["Cu", -12.01, -12.05, -6.14], ["Cu", -9.04, -9.05, -11.01], ["Cu", -9.01, -9.03, -8.57], ["Cu", -3.01, 2.99, -1.19], ["Cu", -6.0, -6.03, -11.02], ["Cu", -9.02, 2.99, -15.94], ["Cu", -9.02, 3.0, -13.51]]}, "run_times": ["relaxations with the learned potential PET-MAD, and not DFT, 5 runs (55 to 223 atoms): 36 to 46 s each on 4 vCPUs (AMD EPYC).", "PBEsol relaxation, in VASP, 10 runs (210 to 223 atoms): 405 to 5,437 s each on 32 vCPUs (AMD EPYC, Intel Xeon).", "r²SCAN single point with optical matrix elements, in VASP, 6 runs (210 to 223 atoms): 1,344 to 3,955 s each on 32 vCPUs (AMD EPYC, Intel Xeon).", "PBEsol single point with optical matrix elements, in VASP, 6 runs (210 to 223 atoms): 1,236 to 2,569 s each on 32 vCPUs (AMD EPYC, Intel Xeon).", "LDA single point with optical matrix elements, in VASP, 6 runs (210 to 223 atoms): 1,224 to 2,565 s each on 32 vCPUs (AMD EPYC)."]}